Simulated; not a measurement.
{"formula": "Cu2ZnGeS4", "space_group": "I-4", "property": "Seebeck coefficient against doping and temperature", "of": {"carriers": "holes"}, "method": {"name": "Boltzmann equation at a constant relaxation time, on HSE06's bands with spin–orbit coupling, as our own script fitted them to its levels and r²SCAN's", "program": "The DFT code and BoltzTraP2 26.3.1"}, "notes": ["BoltzTraP2 interpolated the bands from 294 k-points that symmetry leaves distinct, and misses further points near the edges by about 1 meV.", "Each mass is that of one parabolic band with as many holes and the same conductivity or Seebeck coefficient.", "The values without an axis are for grains of all orientations side by side.", "While one sign of carrier conducts, the coefficient depends on how the relaxation time changes with energy, and not on its length. The second set of values has scattering in proportion to the density of states, which in doped crystals missed measurements by more, nearly always falling short, and sometimes had the wrong sign.", "Doping only moves the Fermi level in the static crystal's bands, which is crude at 10²¹ per cm³. Phonon drag and polarons are left out, and whether the crystal can be so doped or so heated isn't calculated.", "The remaining notes are on the crystal's structure and ground state.", "r²SCAN puts Cu's and Ag's filled d levels too high, so such a compound's gap is typically 0.6 to 1.1 eV too narrow, and can close."], "caution": "Some of these results are doubtful; see the notes after them.", "structure": {"cell": {"a": 5.308, "c": 10.526}, "sites": [["Cu", "2a", 0, 0, 0], ["Cu", "2c", 0, 0.5, 0.25], ["Zn", "2b", 0, 0, 0.5], ["Ge", "2d", 0, 0.5, 0.75], ["S", "8g", 0.2423, 0.2501, 0.8729]], "relaxed_in": "r²SCAN", "starting_structure": "a calculated one from the Materials Cloud three-dimensional crystals database, as copied in the data set Massive Atomic Diversity"}, "values": {"net_doping_per_cm3": [1e+18, 1e+19, 1e+20, 1e+21], "seebeck_coefficient_microvolt_per_K": {"300 K": [556, 363, 197, 70], "600 K": [683, 486, 294, 125], "900 K": [743, 545, 349, 166]}, "seebeck_coefficient_with_scattering_by_density_of_states_microvolt_per_K": {"300 K": [424, 236, 103, 40], "600 K": [575, 379, 201, 72], "900 K": [652, 455, 264, 101]}, "seebeck_coefficient_by_axis_microvolt_per_K": {"a": {"300 K": [565, 371, 198, 70], "600 K": [685, 487, 295, 125], "900 K": [744, 546, 349, 166]}, "c": {"300 K": [541, 350, 193, 70], "600 K": [680, 482, 292, 125], "900 K": [742, 544, 348, 166]}}, "conductivity_over_relaxation_time_1e18_per_ohm_m_s": {"300 K": [0.034, 0.34, 3.3, 32], "600 K": [0.032, 0.32, 3.2, 30], "900 K": [0.029, 0.29, 2.9, 27]}, "conductivity_over_relaxation_time_by_axis_1e18_per_ohm_m_s": {"a": {"300 K": [0.032, 0.32, 3.2, 31], "600 K": [0.031, 0.31, 3.1, 29], "900 K": [0.029, 0.29, 2.9, 27]}, "c": {"300 K": [0.038, 0.37, 3.4, 32], "600 K": [0.033, 0.33, 3.3, 30], "900 K": [0.03, 0.3, 3.0, 28]}}, "fermi_level_below_the_valence_band_top_eV": {"300 K": [-0.09, -0.02, 0.05, 0.19], "600 K": [-0.25, -0.13, 0.0, 0.17], "900 K": [-0.45, -0.27, -0.08, 0.14]}, "conductivity_mass_in_electron_masses": {"300 K": [0.83, 0.84, 0.86, 0.89], "600 K": [0.88, 0.89, 0.89, 0.95], "900 K": [0.96, 0.96, 0.97, 1.0]}, "seebeck_mass_in_electron_masses": {"300 K": [1.6, 1.7, 2.0, 2.4], "600 K": [2.2, 2.2, 2.2, 2.4], "900 K": [2.3, 2.3, 2.3, 2.4]}, "highest_power_factor_over_relaxation_time_1e10_W_per_m_K2_s": {"300 K": 18, "600 K": 47, "900 K": 75}, "doping_at_that_power_factor_per_cm3": {"300 K": 5e+20, "600 K": 8e+20, "900 K": 1e+21}, "seebeck_coefficient_at_that_power_factor_microvolt_per_K": {"300 K": 108, "600 K": 140, "900 K": 166}, "gap_of_these_bands_eV": 1.91}, "ground_state": {"method": "r²SCAN", "program": "dft", "energy_above_hull_meV_per_atom": 0, "magnetic_order": "none"}, "notes_on_the_results": {"notes": ["The bands are r²SCAN's, corrected by a fit to HSE06's own levels at 45 k-points. Near the edges the fit misses a point that is left out of it by about 2 meV, on average.", "The bands have a gap of 1.91 eV, against a gap of 1.01 eV in r²SCAN with spin–orbit coupling.", "Within 0.3 eV of their top, the valence bands have maxima at Γ (one valley) and at Γ (one valley, shared by 2 bands, 0.07 eV lower).", "The highest power factor is sought among the dopings of 10¹⁷ to 10²¹ per cm³ that give the coefficient the carriers' own sign, and leave the Fermi level within 0.5 eV of the gap. At 900 K it is still rising at one of those limits."], "on_the_method": {"known_error": "In our only tests with gaps over 1 eV in r²SCAN, on three oxides and TiCoSb, whose gaps reach 2.2 eV, it fell short of all 14 measured coefficients, typically by a third."}}, "run_times": {"this_property": ["r²SCAN+SOC single point with band energies, 4 runs (8 atoms, 75 k-points): from 7 s (bands at 19 k-points) to 39 s (bands at 136 k-points) on 16 vCPUs, summing to 83 s.", "r²SCAN+SOC single point with band energies, 2 runs (8 atoms, 75 k-points): 11 s (bands at 8 k-points) and 12 s (bands at 3 k-points) on 4 vCPUs.", "Gaussian-process model of a hybrid's correction to the bands, 3 runs: 2 to 3 s each on 4 vCPUs (AMD EPYC), summing to 7 s.", "HSE06+SOC single point with band energies, 2 runs (8 atoms, 32 k-points, light settings): 2.1 min (bands at 16 k-points) and 2.9 min (bands at 21 k-points) on 16 vCPUs.", "BoltzTraP2, band interpolation and Boltzmann transport (8 atoms, 12 bands, 294 irreducible k-points): 7 s on 4 vCPUs (AMD EPYC).", "BoltzTraP2, band interpolation and search for valleys (8 atoms, 12 bands, 294 irreducible k-points): 5 s on 4 vCPUs (AMD EPYC).", "Together these used 1.7 vCPU-hours."]}}